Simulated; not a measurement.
{"formula": "BaLaZrN3", "space_group": "P2_1/m", "property": "effective masses", "method": {"name": "r²SCAN without spin–orbit coupling or phonons, as the bare bands' conductivity masses, averaged over each edge's carriers at 300 K", "program": "The DFT code and BoltzTraP2 26.3.1", "known_error": "In our tests against HSE06 with spin–orbit coupling, r²SCAN's mean masses were 8% off for the electrons of 12 semiconductors and 13% off for the holes of nine, which were mostly too light."}, "notes": ["A carrier's mass is the harmonic mean over directions.", "The distance to the next band is the least at one k-point, among the states within 0.1 eV of the edge.", "The remaining notes are on the crystal's structure and ground state.", "The gap in r²SCAN is typically 20 to 30% too narrow, by our tests."], "structure": {"cell": {"a": 6.348, "b": 3.802, "c": 9.007, "beta": 102.67}, "sites": [["Ba", "2e", 0.137, 0.25, 0.186], ["La", "2e", 0.7413, 0.25, 0.4581], ["Zr", "2e", 0.3802, 0.25, 0.8538], ["N", "2e", 0.0802, 0.25, 0.6659], ["N", "2e", 0.5469, 0.25, 0.6775], ["N", "2e", 0.6824, 0.25, 0.0534]], "relaxed_in": "r²SCAN", "starting_structure": "a calculated one from the Alexandria database"}, "values": {"electron_mass_mₑ": 0.91, "electron_masses_by_direction_mₑ": {"at 22° from a": 0.6, "at 4° from [101]": 1.1, "along b": 1.5}, "electron_density_of_states_mass_mₑ": 0.93, "effective_density_of_conduction_states_at_300_K_per_cm3": 2.3e+19, "conduction_bottom_at": "Γ", "distance_to_the_next_conduction_band_eV": 1.04, "hole_mass_mₑ": 0.9, "hole_masses_by_direction_mₑ": {"normal to the bc plane": 0.43, "along c": 1.2, "along b": 5.1}, "hole_density_of_states_mass_mₑ": 1.3, "effective_density_of_valence_states_at_300_K_per_cm3": 3.6e+19, "valence_top_at": "Γ", "distance_to_the_next_valence_band_eV": 0.04}, "ground_state": {"method": "r²SCAN", "program": "dft", "energy_above_hull_meV_per_atom": 54, "magnetic_order": "none"}, "run_times": {"this_property": ["r²SCAN single point with band energies, 5 runs (12 atoms, 48 k-points): from 8 s to 15 s (both of those: bands at 320 k-points) on 16 vCPUs (AMD EPYC), summing to 54 s.", "BoltzTraP2, band interpolation and Boltzmann transport (12 atoms, 4 bands, 601 irreducible k-points): 7 s on 4 vCPUs (AMD EPYC).", "Together these used 15 vCPU-minutes."]}}